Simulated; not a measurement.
{"formula": "MgZnSe2", "space_group": "P-4m2", "property": "spin–orbit splittings at the band edges", "method": {"name": "r²SCAN with spin–orbit coupling", "program": "dft", "known_error": "In our tests on 11 semiconductors with no atom heavier than tellurium, r²SCAN's split-off energies were typically 5% under the measured ones (in Carrier and Wei, arXiv:cond-mat/0403409), while its gaps are usually too narrow, and its spin splittings have had only one test against measurement (Sakano et al., arXiv:1205.3005)."}, "notes": ["The bands, and so the gap, were made self-consistent with spin–orbit coupling, with no atom moved.", "The remaining notes are on the crystal's structure and ground state.", "The gap in r²SCAN+rVV10 is typically 20 to 30% too narrow, by our tests."], "caution": "The crystal's structure or ground state is in some doubt; see the notes after the results.", "structure": {"cell": {"a": 4.08, "c": 5.817}, "sites": [["Mg", "1a", 0, 0, 0], ["Zn", "1c", 0.5, 0.5, 0.5], ["Se", "2g", 0, 0.5, 0.2629]], "relaxed_in": "r²SCAN+rVV10", "starting_structure": "an ordered model of a disordered alloy, made by putting other elements into a structure from the Materials Project or the Crystallography Open Database and relaxing it with the learned potential PET-OMat"}, "values": {"r²SCAN_gap_without_the_coupling_eV": 2.48, "r²SCAN_gap_with_the_coupling_eV": 2.36, "valence_top_at": "Γ", "conduction_bottom_at": "Γ", "valence_split_off_energy_eV": 0.37, "valence_spin_splitting_meV": 0, "valence_spin_splitting_coefficient_α_eV_Å": "under 0.05", "conduction_spin_splitting_meV": 0, "conduction_spin_splitting_coefficient_α_eV_Å": "under 0.05"}, "ground_state": {"method": "r²SCAN+rVV10", "program": "dft", "energy_above_hull_meV_per_atom": 30, "magnetic_order": "none"}, "notes_on_the_results": {"notes": ["Without the coupling, the valence edge at Γ has three levels within 16 meV. With it, the second pair of levels there lies 11 meV lower than the first, and the third 378 meV lower. That fits one threefold level which the crystal field has split, with a split-off energy of 372 meV, though the levels' orbitals weren't examined.", "Without the coupling, the conduction edge isn't a threefold level that lies clear of the other bands, so it gets no split-off energy.", "Spins at the valence edge: the band's two branches lie within 1 meV of each other. Near Γ they have no splitting that is linear in k, or one with a coefficient under 0.05 eV Å.", "Spins at the conduction edge: the band's two branches lie within 1 meV of each other. Near Γ they have no splitting that is linear in k, or one with a coefficient under 0.05 eV Å.", "The remaining notes are on the crystal's structure and ground state.", "Another structure of this formula, one from Alexandria in space group Pna2_1, lies 6 meV per atom below the crystal."]}, "run_times": {"this_property": ["r²SCAN single point, 2 runs (4 atoms): 5 s (96 k-points) and 6 s (392 k-points) on 4 vCPUs (AMD EPYC).", "r²SCAN single point with band energies, 2 runs (4 atoms, 96 k-points): 4 s (bands at 3 k-points) and 8 s (bands at 78 k-points) on 4 vCPUs (AMD EPYC).", "r²SCAN+SOC single point with band energies (4 atoms, 96 k-points, with a search for the band edges over many further k-points): 9 s on 16 vCPUs (AMD EPYC).", "Together these used 3.9 vCPU-minutes."]}}